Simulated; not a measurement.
{"formula": "Ag3PuI2Cl6", "space_group": "C2/m", "property": "orbital make-up of the electronic states", "method": {"name": "r²SCAN+U (U = 1 eV on Pu), with Löwdin's projections of the states", "program": "dft", "known_error": "We haven't tested it with a U on an f shell, and without a U another choice of orbitals often changes a share by 10 to 60% of itself, and typically moves a centre by 0.1 eV, or by 0.3 for an early metal's d and 0.7 for a metal's p."}, "notes": ["The DFT code projects the states on free atoms' orbitals, made orthogonal by Löwdin's method, and our own script averages over energy, so counts and shares are approximate.", "A shell's centre is the mean energy of the middle 80% of its filled states, over all its element's atoms, and its marks are the means around their 10% and 90% points. Its count includes its share of the bonds, so a formally empty shell has one too.", "Energies are from the Fermi level, and states are counted down to −12 eV, or −17 for Pu 6d, I 5p and Cl 3p. A shell may have gaps between its marks, so its centre is a mean and needn't be a level. Weight in a distant band can pull a mark far out, and the centre too.", "The U lowers the filled states of the shell that it acts on and raises the empty ones, so these figures depend on its size.", "In reality the 5f states of Pu are much changed by spin–orbit coupling and by correlation, which are left out, so their figures are only a rough guide.", "Densities of states are of both spins, and are converged to about 5%, except beside narrow peaks and in dips. Those at the Fermi level are averaged over about 0.1 eV, so beside a steep edge they take in its tail.", "The rest of the states lies in shells that aren't named, such as most elements' outer s, or in no orbital, as between the atoms. Most metals' empty p shells aren't projected on, so their neighbours' counts and shares take in part of that weight.", "The d shell of Pu is wide enough to take in part of the neighbours' states, so its weight in the filled states and at the Fermi level can be too high.", "These states are calculated without spin–orbit coupling, which would split I 5p.", "The remaining notes are on the crystal's structure and ground state.", "r²SCAN+U can choose the wrong magnetic order, or give one to a crystal that really has none."], "caution": "The crystal's structure or ground state is in some doubt; see the notes after the results.", "values": {"filled_shells": {"Ag 4d": {"electrons_per_atom": 9.8, "centre_eV": -2.78, "lower_mark_eV": -4.0, "upper_mark_eV": -1.2}, "Pu 6d": {"electrons_per_atom": 2.2, "centre_eV": null, "lower_mark_eV": null, "upper_mark_eV": -2.4}, "Pu 5f": {"electrons_per_atom": 4.9, "centre_eV": -2.61, "lower_mark_eV": -3.5, "upper_mark_eV": -1.3}, "I 5p": {"electrons_per_atom": 5.3, "centre_eV": -1.67, "lower_mark_eV": -4.1, "upper_mark_eV": -0.3}, "Cl 3p": {"electrons_per_atom": 5.4, "centre_eV": -2.85, "lower_mark_eV": -4.1, "upper_mark_eV": -1.2}}, "states_at_the_fermi_level_per_eV_per_atom": 0.5, "mean_states_per_eV_per_atom_in_ranges_from_the_fermi_level": {"−1.5 to 0 eV": 0.9, "−0.3 to 0 eV": 0.71, "0 to 0.3 eV": 0.28, "0 to 1.5 eV": 0.22}, "shares_at_the_fermi_level_percent": {"I 5p": 39, "Ag 4d": 29, "Cl 3p": 18, "Pu 5f": 6, "Pu 6d": 1, "the rest": 6}, "states_at_the_fermi_level_per_eV_per_atom_of_its_element": {"Ag 4d": 0.58, "Pu 6d": 0.076, "Pu 5f": 0.38, "I 5p": 1.18, "Cl 3p": 0.18}}, "structure": {"cell": {"a": 14.095, "b": 7.831, "c": 6.282, "beta": 92.29}, "sites": [["Ag", "2a", 0, 0, 0], ["Ag", "4f", 0.25, 0.25, 0.5], ["Pu", "2d", 0, 0.5, 0.5], ["I", "4i", 0.1782, 0, 0.2216], ["Cl", "4i", 0.3474, 0, 0.7314], ["Cl", "8j", 0.0747, 0.2618, 0.7466]], "relaxed_in": "r²SCAN+U (U = 1 eV on Pu)", "starting_structure": "a calculated one from the Alexandria database"}, "ground_state": {"method": "r²SCAN+U", "program": "dft", "energy_above_hull_meV_per_atom": 66, "magnetic_order": "ferromagnetic", "kind_of_order_is_decided_in_this_method": false}, "notes_on_the_results": {"notes": ["Part of Pu 6d lies far down, among the s bands, which pull its lower mark down to −15.1 eV, and can pull its centre too, which comes out at −6.19 eV, so neither is given as a value.", "Within 1.5 eV of the Fermi level the density of states, per eV and atom and averaged over about 0.1 eV, is highest (1.36) at −1.00 eV. Unaveraged, it is under 0.002, as in a gap or a very light band, from about +0.73 to +1.63 eV.", "The remaining notes are on the crystal's structure and ground state.", "The ground state's moments on plutonium are the spins alone, without the orbital moments that spin–orbit coupling brings. The real moments on plutonium, and their order, may be quite different, or they may vanish.", "The magnetic order is undecided, since the lowest states are too close to rank with confidence.", "The electrons with a U may settle in several states, and this is the lowest that a search found in this cell.", "The crystal comes out as a metal with its U, which suits insulators: a U favours moments, and an order of charges or orbitals that would open a gap can be missed.", "Spin–orbit coupling takes the ground state's density of states at the Fermi level from 0.50 to 0.64 per eV per atom."]}, "run_times": {"this_property": ["r²SCAN+U single point with density of states (12 atoms, 150 k-points, 1,100-point k-mesh for the density of states, spin-polarised): 9.7 min on 16 vCPUs (Intel Xeon)."]}}